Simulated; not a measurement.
{"formula": "KI", "space_group": "Fm-3m", "property": "the elastic constants, and the bulk, shear and Young's moduli", "method": {"name": "small strains, starting from the crystal as relaxed in AM05", "program": "VASP 6.6.1", "run_in": "AM05", "as_run": ["VASP strained the relaxed crystal, in AM05."], "in_general": "The cell is strained slightly along each independent direction, its atoms are relaxed, and the elastic constants are read from the stresses, in the ground state's own method and magnetic order. The moduli are Hill's means for a dense polycrystal at 0 K. They say how a perfect crystal gives at first, and nothing of when it yields or breaks. Our DFT code, VASP or ABINIT gives the forces and stresses, and our own scripts fit the constants to them. Outside our DFT code they also relax the atoms, and they correct VASP's stress for its cutoff."}, "notes": ["VASP strained the relaxed crystal, in AM05."], "structure": {"cell": {"a": 7.148}, "sites": [["K", "4a", 0, 0, 0], ["I", "4b", 0.5, 0.5, 0.5]], "relaxed_in": "AM05", "starting_structure": "a measured one from the Crystallography Open Database"}, "values": {"bulk_modulus_in_GPa": 10, "shear_modulus_in_GPa": 6, "Young's_modulus_in_GPa": 14}, "notes_on_the_results": {"notes": ["Elastic constants in GPa (atoms relaxed under strains of about 1%): C₁₁ = 22.6, C₁₂ = 3.6, C₄₄ = 3.8.", "A polycrystal, by Hill's mean: bulk modulus 9.9 GPa, shear modulus 5.5 GPa, Young's modulus 14.0 GPa, Poisson's ratio 0.27."]}, "run_times": {"this_calculation": ["The learned potential PET-OMat, finite-difference Hessian to precondition DFT's relaxation, 2 runs (2 atoms): 1 s each on 4 vCPUs (AMD EPYC).", "VASP, AM05 relaxation in a fixed cell for the elastic constants, 2 runs (2 atoms, 6×6×6 k-mesh, 1 step): 11 to 14 s each on 16 vCPUs (AMD EPYC).", "Together these used 6.8 vCPU-minutes."]}}